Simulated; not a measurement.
{"formula": "Sr3SnTe4", "space_group": "P4/mmm", "property": "electronic permittivity and Born charges", "method": {"name": "HSE06 perturbation theory, with the ions held, on the structure from r²SCAN+rVV10", "program": "dft", "known_error": "In our tests of HSE06 on 19 crystals without moments, the electronic permittivity was typically 2% from the measured one, and at worst 35% too low."}, "notes": ["The indices and the reflectance, at normal incidence, hold well below the gap and above the vibrations, and the polarisability is by Clausius and Mossotti's relation. A single permittivity is a mean over directions, and the single index and the reflectance follow from the mean electronic permittivity. The principal indices are listed lowest first, and the birefringence is their spread.", "Tensors have x along a and y in the plane of a and b, and a Born tensor is that of the atom at its site's listed position, with a row for each direction of the field. An element's sites are numbered in the structure's order.", "The values leave out spin–orbit coupling.", "The remaining notes are on the crystal's structure and ground state.", "Without spin–orbit coupling, a narrow gap in r²SCAN+rVV10 of a compound of Sb, Te, Hg or Tl can be too wide as well as too narrow.", "With spin–orbit coupling a gap in r²SCAN+rVV10 is usually too narrow, so it needn't be nearer the real one than the gap without."], "caution": "Some of these results are doubtful; see the notes after them.", "values": {"electronic_permittivity": 9.63, "refractive_index": 3.1, "principal_refractive_indices": [2.647, 3.308, 3.308], "birefringence": 0.662, "reflectance_below_the_gap": 0.263, "electronic_polarisability_Å3_per_formula_unit": 50.8, "electronic_permittivity_tensor": [[10.9, 0, 0], [0, 10.9, 0], [0, 0, 7.01]], "born_charges_e": [{"site": "Sr1", "mean": 2.58, "tensor": [[2.39, 0, 0], [0, 2.39, 0], [0, 0, 2.96]]}, {"site": "Sr2", "mean": 2.15}, {"site": "Sn", "mean": 5.55, "tensor": [[6.42, 0, 0], [0, 6.42, 0], [0, 0, 3.79]]}, {"site": "Te1", "mean": -2.49, "tensor": [[-2.33, 0, 0], [0, -2.33, 0], [0, 0, -2.81]]}, {"site": "Te2", "mean": -4.8, "tensor": [[-6.36, 0, 0], [0, -6.36, 0], [0, 0, -1.68]]}, {"site": "Te3", "mean": -2.57, "tensor": [[-2.21, 0, 0], [0, -2.21, 0], [0, 0, -3.28]]}]}, "structure": {"cell": {"a": 4.657, "c": 13.226}, "sites": [["Sr", "1a", 0, 0, 0], ["Sr", "2h", 0.5, 0.5, 0.2523], ["Sn", "1b", 0, 0, 0.5], ["Te", "1c", 0.5, 0.5, 0], ["Te", "1d", 0.5, 0.5, 0.5], ["Te", "2g", 0, 0, 0.2547]], "relaxed_in": "r²SCAN+rVV10", "starting_structure": "a calculated one, made by putting other elements into a structure from the Materials Project or the Crystallography Open Database and relaxing it with the learned potential PET-OMat"}, "ground_state": {"method": "r²SCAN+rVV10", "program": "dft", "energy_above_hull_meV_per_atom": 24, "magnetic_order": "none"}, "notes_on_the_results": {"notes": ["Where the gap without exact exchange is narrow or closed, as it is here, HSE06's electronic permittivity can be far off.", "The structure's stability wasn't tested in HSE06. In r²SCAN+rVV10 a vibration at Γ is imaginary, at 66i cm⁻¹."]}, "run_times": {"this_property": ["HSE06 single point (8 atoms, 32 k-points): 15 s on 16 vCPUs (AMD EPYC).", "HSE06 DFPT permittivity and Born charges with their ground state (8 atoms, 32 k-points, 1,536-point k-mesh for the field's response in a reduced basis, 9-point k-mesh for the exact exchange in that response): 24 min on 32 vCPUs (Intel Xeon).", "Together these used 13 vCPU-hours."]}}